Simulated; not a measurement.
{"formula": "Li4Np3VSe8", "space_group": "R-3m", "property": "orbital make-up of the electronic states", "method": {"name": "r²SCAN, with Löwdin's projections of the states", "program": "our DFT code", "known_error": "In our tests on 61 crystals, our DFT code and VASP agreed within 0.05 eV on a centre and 1 point on a share nine times in ten, but another choice of orbitals often changes a share by 10 to 60% of itself, and typically moves a centre by 0.1 eV, or by 0.3 for an early metal's d and 0.7 for a metal's p."}, "notes": ["Our DFT code projects the states on free atoms' orbitals, made orthogonal by Löwdin's method, and our own script averages over energy, so counts and shares are approximate.", "A shell's centre is the mean energy of the middle 80% of its filled states, over all its element's atoms, and its marks are the means around their 10% and 90% points. Its count includes its share of the bonds, so a formally empty shell has one too.", "Energies are from the Fermi level, and states are counted down to −12 eV, or −17 for Np 6d, V 3d and Se 4p. A shell may have gaps between its marks, so its centre is a mean and needn't be a level. Weight in a distant band can pull a mark far out, and the centre too.", "In reality the 5f states of Np are much changed by spin–orbit coupling and by correlation, which are left out, so their figures are only a rough guide.", "Densities of states are of both spins, and are converged to about 5%, except beside narrow peaks and in dips. Those at the Fermi level are averaged over about 0.1 eV, so beside a steep edge they take in its tail.", "The rest of the states lies in shells that aren't named, such as most elements' outer s, or in no orbital, as between the atoms. Most metals' empty p shells aren't projected on, so their neighbours' counts and shares take in part of that weight.", "The d shell of Np is wide enough to take in part of the neighbours' states, so its weight in the filled states and at the Fermi level can be too high.", "These states are calculated without spin–orbit coupling, which would split Se 4p.", "The remaining notes are on the crystal's structure and ground state.", "A partly filled 5f shell has several states in r²SCAN, and a calculation can end in one that is up to 0.1 eV per atom above the lowest, with another gap and another ranking of the magnetic orders.", "The ground state's moments on neptunium are the spins alone, without the orbital moments that spin–orbit coupling brings. The real moments on neptunium, and their order, may be quite different, or they may vanish.", "Without a U, r²SCAN can turn an insulating sulfide or selenide with moments into a metal, as r²SCAN did GaV₄S₈ in our tests, though most such metals had no gap in HSE06 either.", "r²SCAN can give a metal moments that are too large, or that the real one lacks, and can choose the wrong order."], "caution": "The crystal's structure or ground state is in some doubt; see the notes after the results.", "structure": {"cell": {"a": 8.072, "c": 19.574}, "sites": [["Li", "3a", 0, 0, 0], ["Li", "9e", 0.5, 0, 0], ["Np", "9d", 0.5, 0, 0.5], ["V", "3b", 0, 0, 0.5], ["Se", "6c", 0, 0, 0.2538], ["Se", "18h", 0.1589, 0.8411, 0.5828]], "relaxed_in": "r²SCAN", "starting_structure": "a calculated one from the Alexandria database"}, "values": {"filled_shells": {"Np 6d": {"electrons_per_atom": 2.1, "centre_eV": null, "lower_mark_eV": null, "upper_mark_eV": -1.8}, "Np 5f": {"electrons_per_atom": 4.1, "centre_eV": -0.85, "lower_mark_eV": -2.2, "upper_mark_eV": -0.3}, "V 3d": {"electrons_per_atom": 3.7, "centre_eV": -1.03, "lower_mark_eV": -3.2, "upper_mark_eV": -0.2}, "Se 4p": {"electrons_per_atom": 4.7, "centre_eV": -2.85, "lower_mark_eV": -4.2, "upper_mark_eV": -1.7}}, "states_at_the_fermi_level_per_eV_per_atom": 0.2, "mean_states_per_eV_per_atom_in_ranges_from_the_fermi_level": {"−1.5 to 0 eV": 0.61, "−0.3 to 0 eV": 0.45, "0 to 0.3 eV": 0.21, "0 to 1.5 eV": 0.35}, "shares_at_the_fermi_level_percent": {"Np 5f": 57, "Se 4p": 19, "V 3d": 15, "Np 6d": 6, "the rest": 2}, "states_at_the_fermi_level_per_eV_per_atom_of_its_element": {"Np 6d": 0.062, "Np 5f": 0.62, "V 3d": 0.5, "Se 4p": 0.078}}, "ground_state": {"method": "r²SCAN", "program": "our DFT code", "energy_above_hull_meV_per_atom": 22, "magnetic_order": "ferromagnetic", "kind_of_order_is_decided_in_this_method": false}, "notes_on_the_results": {"notes": ["Part of Np 6d lies far down, among the s bands, which pull its lower mark down to −12.9 eV, and can pull its centre too, which comes out at −4.34 eV, so neither is given as a value.", "Within 1.5 eV of the Fermi level the density of states, per eV and atom and averaged over about 0.1 eV, is highest (1.37) at −0.85 eV. It stays above half of that from −0.97 to −0.23 eV. Unaveraged, it is under 0.002, as in a gap or a very light band, from about +0.32 to +1.07 eV.", "The remaining notes are on the crystal's structure and ground state.", "The magnetic order is undecided, since the lowest states are too close to rank with confidence.", "The ground state's Fermi level lies about 0.3 eV below a gap of about 0.8 eV, with 1 hole between them for every 16 atoms. r²SCAN puts the filled 5f levels of neptunium too high and the empty ones too low, which can close a gap, and then makes its magnetic order unreliable."]}, "run_times": {"this_property": ["Our DFT code, r²SCAN single point with density of states (16 atoms, 6×6×6 k-mesh, 10×10×10 k-mesh for the density of states, spin-polarised): 3.6 min on 16 vCPUs (Intel Xeon)."]}}